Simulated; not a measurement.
{"formula": "UPuN2", "space_group": "R-3m", "property": "magnetic ground state among collinear orders", "method": {"name": "r²SCAN", "program": "dft", "known_error": "On compounds of Ce, Yb and the actinides in our tests, it told rightly whether a magnet has a net moment or is an antiferromagnet in 29 of 41, and gave moments to 30 of 43 that have no magnetic order."}, "notes": ["The moments are spins alone, and a site's is that within a sphere whose radius is about 0.4 of its atom's shortest bond.", "The values with spin–orbit coupling rest on a further run, with no atom moved and the spins started along c. All the others leave it out. A small change in an actinide's spin doesn't show that the coupling matters little.", "A partly filled 5f shell has several states in r²SCAN, and a calculation can end in one that is up to 0.1 eV per atom above the lowest, with another gap and another ranking of the magnetic orders. In our tests, r²SCAN's volumes for metals with moments on uranium, plutonium or americium ran from 6% too small to 15% too large. In our tests against measurement, r²SCAN bound U₂N₃ too strongly, by 0.12 to 0.15 eV per atom, though it had UN's formation energy right.", "The moments on uranium and plutonium are the spins alone, without the orbital moment, which opposes the spin and is usually as large or larger. The real moments on uranium and plutonium, and their order, may be quite different, and in many such metals they vanish. With five 5f electrons plutonium's real moment is about 1 μB at most, and with six it is zero, so a larger spin here doesn't mean a larger real moment.", "The fillings of the 5f orbitals in these states weren't compared, so some of the difference between them may not be a coupling of the spins.", "r²SCAN can give a metal moments that are too large, or that the real one lacks, and can choose the wrong order."], "caution": "Some of these results are doubtful; see the notes after them.", "values": {"magnetic_order": "ferrimagnetic", "kind_of_order_is_decided_in_this_method": true, "net_moment_μB_per_formula_unit": 3.63, "magnetisation_T": 0.71, "site_moments_μB": {"U": -1.18, "Pu": 4.4, "N": -0.03}, "spin_polarisation_at_fermi_level_percent": -16, "with_spin_orbit": {"sizes_of_spin_moments_μB": {"U": 0.95, "Pu": 4.16}, "net_spin_moment_μB_per_formula_unit": 3.63}, "without_it_on_the_same_k_points": {"sizes_of_spin_moments_μB": {"U": 1.18, "Pu": 4.4}, "net_spin_moment_μB_per_formula_unit": 3.61}, "list_of_orders": [{"order": "the ground state's order (spins opposed in none of the U–U pairs at 3.45 Å, all of the Pu–U pairs at 3.50 Å and all at 4.91 Å)", "energy_meV_per_magnetic_atom": -51}, {"order": "spins opposed in none of the U–U pairs at 3.45 Å, half of the Pu–U pairs at 3.50 Å and half at 4.91 Å", "energy_meV_per_magnetic_atom": -29}, {"order": "spins opposed in 1/3 of the U–U pairs at 3.45 Å, 3/4 of the Pu–U pairs at 3.50 Å and 7/12 at 4.91 Å", "energy_meV_per_magnetic_atom": -26}, {"order": "parallel spins (0.7 μB on U)", "energy_meV_per_magnetic_atom": 0}]}, "structure": {"cell": {"a": 3.456, "c": 17.334}, "sites": [["U", "3a", 0, 0, 0], ["Pu", "3b", 0, 0, 0.5], ["N", "6c", 0, 0, 0.2571]], "relaxed_in": "r²SCAN", "starting_structure": "a calculated one from the Materials Project"}, "ground_state": {"method": "r²SCAN", "program": "dft", "energy_above_hull_meV_per_atom": 0}, "notes_on_the_results": {"notes": ["By their coarse meshes of k-points, the list's energies can be several meV off.", "The polarisation is averaged over about 0.1 eV, and is negative since it favours the minority spin.", "Spins are parallel out to 3.46 Å, and opposed in all of the Pu–U pairs at 3.51 Å and in all at 4.93 Å. The pairs that N bridges at over 140° are Pu–N–U at 4.93 Å (175°), all opposed.", "This is the lowest state found from 15 collinear starts. The list's distances and energies, per U or Pu atom, are from rougher runs with fewer k-points, on the structure relaxed from parallel spins. With the two compared states relaxed and with the full k-points, this state lies 52 meV per U or Pu atom below parallel spins. The list leaves out further states, from +10.7 up.", "DFT can miss strong correlation in the 5f bands of uranium and plutonium, so the real states at the Fermi level may be quite different."]}}